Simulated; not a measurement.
{"formula": "ScZr5N6", "space_group": "C2/m", "property": "orbital make-up of the electronic states", "method": {"name": "r²SCAN, with Löwdin's projections of the states", "program": "our DFT code", "known_error": "In our tests on 61 crystals, our DFT code and VASP agreed within 0.05 eV on a centre and 1 point on a share nine times in ten, but another choice of orbitals often changes a share by 10 to 60% of itself, and typically moves a centre by 0.1 eV, or by 0.3 for an early metal's d and 0.7 for a metal's p."}, "notes": ["Our DFT code projects the states on free atoms' orbitals, made orthogonal by Löwdin's method, and our own script averages over energy, so counts and shares are approximate.", "A shell's centre is the mean energy of the middle 80% of its filled states, over all its element's atoms, and its marks are the means around their 10% and 90% points. Its count includes its share of the bonds, so a formally empty shell has one too.", "What a shell has below the lowest energy that is counted, as in the 2s bands of N, O and F, is left out, so its count can be short.", "Energies are from the Fermi level, and states are counted down to −12 eV. A shell may have gaps between its marks, so its centre is a mean and needn't be a level. Weight in a distant band can pull a mark far out, and the centre too.", "Densities of states are of both spins, and are converged to about 5%, except beside narrow peaks and in dips. Those at the Fermi level are averaged over about 0.1 eV, so beside a steep edge they take in its tail.", "The rest of the states lies in shells that aren't named, such as most elements' outer s, or in no orbital, as between the atoms. Most metals' empty p shells aren't projected on, so their neighbours' counts and shares take in part of that weight.", "The d shell of Sc is wide enough to take in part of the neighbours' states, so its weight in the filled states and at the Fermi level can be too high."], "values": {"filled_shells": {"Sc 3d": {"electrons_per_atom": 1.5, "centre_eV": -4.27, "lower_mark_eV": -6.3, "upper_mark_eV": -0.8}, "Zr 4d": {"electrons_per_atom": 2.4, "centre_eV": -4.27, "lower_mark_eV": -6.6, "upper_mark_eV": -0.6}, "N 2p": {"electrons_per_atom": 4.2, "centre_eV": -5.14, "lower_mark_eV": -6.6, "upper_mark_eV": -3.6}}, "states_at_the_fermi_level_per_eV_per_atom": 0.28, "mean_states_per_eV_per_atom_in_ranges_from_the_fermi_level": {"−1.5 to 0 eV": 0.21, "−0.3 to 0 eV": 0.28, "0 to 0.3 eV": 0.28, "0 to 1.5 eV": 0.36}, "shares_at_the_fermi_level_percent": {"Zr 4d": 72, "N 2p": 17, "Sc 3d": 8, "the rest": 3}, "states_at_the_fermi_level_per_eV_per_atom_of_its_element": {"Sc 3d": 0.26, "Zr 4d": 0.48, "N 2p": 0.094}}, "structure": {"cell": {"a": 5.598, "b": 9.694, "c": 5.598, "beta": 109.49}, "sites": [["Sc", "2a", 0, 0, 0], ["Zr", "2d", 0, 0.5, 0.5], ["Zr", "4g", 0, 0.3335, 0], ["Zr", "4h", 0, 0.1645, 0.5], ["N", "4i", 0.2472, 0, 0.754], ["N", "8j", 0.2478, 0.1652, 0.2492]], "relaxed_in": "r²SCAN", "starting_structure": "a calculated one from the Alexandria database"}, "ground_state": {"method": "r²SCAN", "program": "our DFT code", "energy_above_hull_meV_per_atom": 7, "magnetic_order": "none"}, "notes_on_the_results": {"notes": ["Within 1.5 eV of the Fermi level the density of states, per eV and atom and averaged over about 0.1 eV, is highest (0.43) at the upper end of that range. Within 1.5 eV of the Fermi level it is lowest (0.13) at the lower end of that range."]}, "run_times": {"this_property": ["Our DFT code, r²SCAN single point with density of states (12 atoms, 448 k-points, 2,548-point k-mesh for the density of states): 60 s on 16 vCPUs (Intel Xeon)."]}}